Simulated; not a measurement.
{"formula": "Hf6IrN", "space_group": "P-1", "property": "Mössbauer parameters", "of": {"nucleus": "193Ir"}, "method": {"name": "r²SCAN", "program": "dft", "known_error": "These runs use's own PAW data, which differ from the ground state's."}, "notes": ["Spin–orbit coupling is left out, which can move the gradients at and beside Hf and Ir. In our tests it moved some heavy elements' by next to nothing, and Bi's in Bi₂Se₃ by over half."], "structure": {"cell": {"a": 4.997, "b": 5.673, "c": 5.82, "alpha": 97.64, "beta": 113.81, "gamma": 91.26}, "sites": [["Hf", "2i", 0.1051, 0.6319, 0.2434], ["Hf", "2i", 0.2614, 0.1722, 0.5154], ["Hf", "2i", 0.4381, 0.7075, 0.8437], ["Ir", "1a", 0, 0, 0], ["N", "1h", 0.5, 0.5, 0.5]], "relaxed_in": "r²SCAN", "starting_structure": "a calculated one from the Alexandria database"}, "values": {"sites": {"Ir": {"isomer_shift_mm_per_s": 1.87, "quadrupole_splitting_mm_per_s": 3.51, "Vzz_1e21_V_per_m2": 22.4, "asymmetry": 0.31, "Vzz_axis": "at 19° to its shortest bond (to Hf)"}}}, "ground_state": {"method": "r²SCAN", "program": "dft", "energy_above_hull_meV_per_atom": 94, "magnetic_order": "none"}, "notes_on_the_results": {"notes": ["The parameters are for atoms at rest. Velocities are for the γ ray of 73 keV. The splitting has the sign of eQVzz, for the ground level's tabulated quadrupole moment Q of +751 mb (Stone, IAEA, INDC(NDS)-0833, 2021).", "By Löwdin's projections in the DFT code, Ir's d orbitals hold 7.91 electrons, and dxy + dx²−y² − (dxz + dyz)/2 − dz² is +0.02, with z along the axis of Vzz. These counts move charge from anions to cations, so they compare only between sites with like neighbours, and to about 0.03 electron. A positive imbalance makes Vzz more positive, but uneven p orbitals, which aren't counted, often outweigh it.", "The isomer shift is against Ir metal, from the density at the nucleus by a straight line that is fitted to the measured shifts of 7 sites. So few sites make the known error itself unsure, and five of them are complex ions, which we calculated in salts of our own choice."]}, "run_times": {"this_property": ["r²SCAN single point with electric field gradients (8 atoms, 3,024 k-points): 1.7 min on 16 vCPUs (Intel Xeon).", "r²SCAN single point with electric field gradients on a coarser k-mesh as a check (8 atoms, 1,452 k-points): 1.9 min on 16 vCPUs (Intel Xeon).", "r²SCAN single point (8 atoms, 640 k-points): 53 s on 16 vCPUs (Intel Xeon).", "Together these used 71 vCPU-minutes."]}}